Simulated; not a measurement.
{"material": "amorphous Si₄₃N₂₉H₂₈ at 2.331 g/cm³", "nominal_atomic_percent": {"H": 28.0, "N": 29.0, "Si": 43.0}, "how_its_cells_were_made": "Learned potentials (NEPs) cooled 6 melts of about 124 atoms (starting temperature 3400 to 4000 K) at 7.5 to 30 K/ps, at the stated density. Of several coolings of each, the amorphous one of lowest energy was annealed by the learned potential PET-MAD. The amorphous ones were 6 from NEP89. VASP, in r²SCAN+rVV10 without spin, then relaxed each glass's atoms at 0 K. Springs hindered gas molecules from forming while it was hot. The density is an input. So fast a quench leaves far more dangling bonds than a real film has, and the composition may really crystallise or unmix.", "cells": 6, "density": {"method": "It's an input.", "g_per_cm3": 2.33}, "pressure": {"method": "The static pressure at that density, in r²SCAN+rVV10 by our DFT code.", "known_error": "It was within 1.5 GPa of VASP's in 19 films. It depends on the quench, and isn't a prediction of a deposited film's stress.", "gpa": 2.1}, "thermal_conductivity": {"method": "Calculated by the harmonic theory of Allen and Feldman, in r²SCAN+rVV10 without spin, by our plane-wave PAW DFT code. That relaxed each cell's atoms again at its volume, to 0.003 eV/Å, and found its force constants by perturbation theory, at 500 eV and the k-point (¼, ¼, ¼). They were interpolated to 4×4×4 wavevectors, with the long-ranged forces of the Born charges. Those forces are left out in cell 1, and the levels there are smeared by 0.05 eV. A mode's diffusivity sums its couplings to the others by the heat flux, and we gave that sum's delta function a Gaussian's standard deviation of 1.5 meV, which is four spacings of the lower half of the modes. The modes have Bose–Einstein statistics, and the structure is frozen at every temperature. Anharmonicity, the long free paths of sound waves, any electrons' heat and a film's interfaces are left out.", "known_error": "It failed its check, and can read far too low. For 17 films of silicon nitride, silicon and carbon at room temperature, it gave a median 0.7 of the measured value, and 0.4 to 1.0 for eight in ten. It told them apart no better than one constant does. Hydrogenated silicon came out at a third of the measured value, and a bulk diamond-like carbon at under a tenth. Three carbon films read 0.8 to 1.5 at room temperature, and 0.4 to 0.9 at 100 K.", "numerical_tests": "In tests on ten networks' cells, more k-points moved the value at 300 K by 1% or less, and the Born charges' forces by up to 3%. Twice the atoms raised silicon's by 11%. VASP's force constants, with our own sum, agreed within about 1% in one cell.", "cautions": ["Some of these results are doubtful; see the notes after them."], "at_300_k_w_per_m_k": 0.769, "its_standard_error_over_the_cells": 0.01, "by_cell_at_300_k_w_per_m_k": {"1": 0.74, "2": 0.724, "3": 0.769, "4": 0.825, "5": 0.762, "6": 0.792}, "thermal_diffusivity_at_300_k_mm2_per_s": 0.407, "by_temperature_w_per_m_k": {"100 K": 0.36, "150 K": 0.518, "200 K": 0.629, "250 K": 0.709, "300 K": 0.769, "400 K": 0.848, "500 K": 0.895, "600 K": 0.925}, "notes_on_the_results": {"cautions": ["In cells 3, 4 and 6, halving or doubling the Gaussian changes the value at 100 K by 11 to 12%.", "Cell 1: Its response to a field was very uneven, or off by over 10% by the program's estimate, so it was run again without the field."]}}, "minimum_thermal_conductivity": {"method": "Cahill and Pohl's formula, for comparison, with the speeds of sound from Voigt's averages of VASP's r²SCAN+rVV10 elastic constants. For those a learned potential proposed how the ions follow a strain.", "known_error": "For 17 films, the value at 300 K was a median 0.75 of the measured one, and 0.55 to 1.5 for eight in ten. It told them apart no better than one constant does.", "longitudinal_and_transverse_speeds_km_per_s": [7.85, 4.47], "at_300_k_w_per_m_k": 1.4, "at_high_temperature_w_per_m_k": 1.8}, "thermodynamics": {"method": "Our harmonic sums over the same r²SCAN+rVV10 modes of our DFT code, at constant volume.", "known_error": "They weren't checked against measurements. They leave out anharmonicity, expansion, the glass transition and the configurational entropy.", "heat_capacity_j_per_g_k": {"100 K": 0.238, "150 K": 0.407, "200 K": 0.561, "250 K": 0.696, "300 K": 0.81, "400 K": 0.981, "500 K": 1.1, "600 K": 1.18}, "vibrational_entropy_at_300_k_j_per_k_and_mole_of_atoms": 11.1, "zero_point_energy_mev_per_atom": 135.0}, "vibrations": {"method": "Our sums over the same harmonic r²SCAN+rVV10 modes and Allen–Feldman diffusivities of our DFT code, with the cells pooled. A participation ratio is 1 where all atoms share a mode's energy equally.", "known_error": "They weren't checked against measurements. In four cells of various glasses, VASP's wavenumbers agreed within about 5 cm⁻¹ (root mean square). So small a cell describes the lowest band poorly, and overstates a localised mode's participation ratio.", "columns": ["per cent of the modes", "their mean diffusivity in mm²/s", "per cent of the conductivity at 300 K", "their mean participation ratio at Γ", "per cent of the infrared intensity at Γ, by the Born charges of cells 2, 3, 4, 5 and 6"], "by_wavenumber_per_cm": {"0 to 200": [12.3, 0.762, 41.6, 0.29, 0.6], "200 to 400": [21.4, 0.453, 37.7, 0.37, 2.6], "400 to 600": [18.5, 0.248, 13.8, 0.29, 8.7], "600 to 800": [14.5, 0.111, 3.2, 0.15, 22.6], "800 to 1000": [18.2, 0.151, 3.2, 0.18, 47.5], "1000 to 1200": [5.0, 0.096, 0.4, 0.09, 7.3], "1200 to 1400": [0.8, 0.003, 0.0, 0.02, 0.9], "1400 to 1600": [0.2, 0.008, 0.0, 0.02, 0.9], "1800 to 2000": [0.1, 0.01, 0.0, 0.01, 0.7], "2000 to 2200": [2.5, 0.003, 0.0, 0.01, 3.0], "2200 to 2400": [5.1, 0.004, 0.0, 0.01, 3.6], "2400 to 2600": [0.1, 0.003, 0.0, 0.01, 0.0], "3000 to 3200": [0.1, 0.0, 0.0, 0.01, 0.2], "3200 to 3400": [0.3, 0.0, 0.0, 0.01, 0.5], "3400 to 3600": [0.9, 0.0, 0.0, 0.01, 0.4]}}, "dielectric_response": {"method": "Perturbation theory in r²SCAN+rVV10 by our DFT code, on a shifted 2×2×2 mesh, with the ions' part from the harmonic modes at Γ. One soft mode can dominate that part in a cell, so these are medians over cells 2, 3, 4, 5 and 6.", "known_error": "These weren't checked against measurements, and defect levels in a quenched cell's gap can inflate them. In 16 cells the electronic constant was a median 7% above that of a method in VASP, and the static one 11%.", "electronic_dielectric_constant": 5.87, "static_dielectric_constant": 9.23, "mean_born_charges_e": {"H": -0.4, "N": -2.7, "Si": 2.06}}, "run_times": ["r²SCAN+rVV10 relaxation, perturbation theory with a field and Allen–Feldman sums in our DFT code, 6 runs (123 to 126 atoms): 701 to 1,038 s each on 16 vCPUs (AMD EPYC).", "r²SCAN+rVV10 relaxation, perturbation theory and Allen–Feldman sums in our DFT code (123 atoms): 858 s on 16 vCPUs (AMD EPYC)."]}